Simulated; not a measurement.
{"formula": "La6Co2Au", "space_group": "Immm", "property": "Bader charges", "method": {"name": "r²SCAN, with Bader's analysis of the density", "program": "our DFT code", "known_error": "In our tests on over 100 crystals, our DFT code's and VASP's mean charges of an element differed by 0.01 e in the median, and by about 0.3 e at most, in perchlorates, where our DFT code's match a calculation with all the electrons."}, "notes": ["Sites are numbered by element in the order of the structure's list, and are given only where an element's atoms differ by 0.05 e or more.", "A Bader charge is not an oxidation state: in a salt it's usually smaller, and in an alloy it also counts how the atoms share the space.", "Our own script averages the atoms' charges, and gives any maximum of the density on a bond between two like atoms of a non-metal or metalloid to those atoms.", "Electrons between the atoms, as in an electride, count as an atom's unless the density has a maximum there.", "The values leave out spin–orbit coupling.", "The remaining notes are on the crystal's structure and ground state.", "r²SCAN puts the magnetic metals Cr, Fe and Co too low in energy beside many of their compounds, so one that has been made can seem unstable, most of all where that element is among its competing phases."], "structure": {"cell": {"a": 9.322, "b": 10.334, "c": 10.459}, "sites": [["La", "8l", 0, 0.2924, 0.2046], ["La", "8m", 0.1976, 0, 0.1651], ["La", "8n", 0.311, 0.3286, 0], ["Co", "4g", 0, 0.1585, 0], ["Co", "4i", 0, 0, 0.361], ["Au", "2b", 0, 0.5, 0.5], ["Au", "2d", 0.5, 0, 0.5]], "relaxed_in": "r²SCAN", "starting_structure": "a calculated one from the Alexandria database"}, "values": {"mean_charges_e": {"La": 0.8, "Co": -1.45, "Au": -1.89}, "charges_of_unlike_sites_e": {"La1": 0.64, "La2": 0.86, "La3": 0.9, "Co1": -1.38, "Co2": -1.53, "Au1": -1.93, "Au2": -1.86}, "mean_basin_volumes_Å3": {"La": 28.2, "Co": 22.2, "Au": 38.2}}, "ground_state": {"method": "r²SCAN", "program": "our DFT code", "energy_above_hull_meV_per_atom": 49, "magnetic_order": "none"}, "run_times": {"this_property": ["Our DFT code, r²SCAN single point with Bader charges (18 atoms, 192 k-points): 37 s on 16 vCPUs (AMD EPYC)."]}}